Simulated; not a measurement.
{"property": "core-level binding energies and their shifts (XPS)", "surface": "amorphous Al₂O₃ with 7.2 F per nm²", "species": "GaEt3 (triethylgallium), adsorbed whole. 1 of its C is bonded to 1 Al of the surface; its Ga is bonded to 1 O of the surface. Within the slab 1 Al–O bond opened.", "structure_from": "r²SCAN+rVV10 in our DFT code relaxed it, after a search with a learned potential. It's the lowest structure found in which the adsorbate stays whole, and its reactions, which may lead lower, weren't searched for. In that functional it lies at -1.10 eV from the clean slab and the free adsorbate.", "slab": "The slab was cut from a glass that the learned potential PET-MAD-S 1.6 quenched from the melt, and that r²SCAN+rVV10 relaxed to zero stress. Its lower part is held, and carries three split water molecules. That potential placed the water, and annealed the slab, and r²SCAN+rVV10 then chose among several forms. The top's F atoms took the places of the hydroxyls from four split water molecules. Here its cell has 36 Al, 53 O, 8 F, 21 H, Ga and 6 C in all, on 1.11 nm², which makes 0.90 of the added species per nm². This is one patch of 1.1 nm² of one glass, whose sites differ from each other and from other patches'. The clean face is metastable, as a rearranged form of a slab of 103 atoms lies about 1.2 eV lower in r²SCAN+rVV10.", "definition": "A binding energy is the energy that takes one electron out of that atom's core shell, with the other electrons relaxed and the nuclei held, as in the main line of an X-ray photoelectron spectrum (XPS). It counts from the clean face's vacuum level, with the substrate's own lines held where they are on the clean face, as spectra are aligned in practice. A measured spectrum counts from the sample's Fermi level, and so lies several eV lower, so it's the distances between the lines here, the substrate's included, that compare with one. A shift is this line less the other, so that a positive one is a higher binding energy. Its initial-state part is the change in the depth of the shell's Kohn–Sham level without a hole, and its final-state part is the rest, which is negative where the hole is better screened. Satellites, multiplets and vibrations are left out.", "method": "Plane-wave PAW DFT in VASP 6.6.1, in r²SCAN, HSE06 and PBEsol, all on that one structure, with a cutoff of 450 eV, real-space projectors, Gaussian smearing of 0.05 eV, the Γ point, and the Coulomb kernel cut off across the vacuum. The PAW files are Al_GW, O, F, H, Ga_d and C. Each energy is the difference of two self-consistent total energies, with and without the hole (ΔSCF). The hole is spherical and has no spin, and the rest of the core is frozen. The runs have no spin. The electron leaves the slab. Our own classical correction turns the thin slab, with a hole in every cell, into a thick solid with one hole. It treats the hole as a charge in a layered dielectric (after Komsa and Pasquarello, Phys. Rev. Lett. 110, 095505, 2013), whose permittivity is the slab's own answer to a field in r²SCAN. With a hole the bands' fillings are held, with few or no empty bands, so VASP's warnings of too few bands and of their order are expected. The energy is minimised until a step gains under 3 meV, or for at most 16 steps (twice, if those still gain over 30), in PBEsol from the ground state's orbitals, and then in each other functional from the last one's. That aims at the state which grows out of the ground state, though where the hole pulls an empty level down, electrons can drift into it. Charges are Bader's, from critic2, and count the hole's own. They're only a rough guide to a shift, since a hole makes its atom's basin swell, and the border between two atoms of one element moves easily. So a species' gain of Bader electrons overstates what the hole draws from the slab, most of all where its atom is bonded to the surface. A bond here is a distance within about 0.4 Å of the sum of two covalent radii.", "scale": "The calculation gives only differences, so each functional is made to match one measured line of each element, which no shift depends on: Ga 2p3/2 at 1116.4 eV from the Fermi level in gallium (as given by the X-Ray Data Booklet), with HSE06 made to match r²SCAN on GaMe3 gas instead; C 1s at 290.84 eV in CH4 gas (as given by Wang and Chong, 2025); O 1s at 539.9 eV in H2O gas (as given by Ozaki et al., 2016); Al 2p3/2 at 72.7 eV from the Fermi level in aluminium (as given by Preobrajenski et al., 2021), with HSE06 made to match r²SCAN on AlCl3 gas instead. ", "known_errors": "Our lab check was on OH, water and small molecules on oxides, half of them on TiO₂. r²SCAN missed 14 measured shifts between two lines of one element in one sample by 0.30 eV on average, or 11% of their mean size (HSE06 by 0.31 eV and PBEsol by 0.29 eV), and by 1.1 at most, and had the right sign in 14 of the 14 of 0.2 eV or more. It missed 4 distances between lines of unlike elements by 0.34 eV on average, or 0.16% (HSE06 by 0.26 eV and PBEsol by 0.53 eV), and by 0.5 at most. That met our own marks. It had no case like this one, with such a species on this sort of substrate, so these values' errors may be larger. The scale of Ga and Al is set in a metallic crystal, and carries over to other materials less well. On such scales r²SCAN's binding energies of gases were off from measurements by -0.1 to +0.1 eV for Sn, -1.2 to -0.3 eV for Ti, -1.1 to -0.3 eV for Cr, +0.3 to +0.4 eV for Fe and +0.2 to +0.9 eV for Co (at most 0.3%), and no other element was tested. A distance between such a line and another element's has that error too, and shifts between like compounds should be surer. On the molecules by which we chose the PAW files, r²SCAN's shifts differed on average from those of all-electron PySCF, whose whole core relaxes, by 0.04 eV for Ga (2%; 4 molecules; 0.29 eV in the final-state part alone), 0.05 eV for C (1%; 10 molecules; 0.03 eV in the final-state part alone), 0.03 eV for O (2%; 8 molecules; 0.05 eV in the final-state part alone) and 0.15 eV for Al (6%; 6 molecules; 0.09 eV in the final-state part alone). In tests on a few insulators and semiconductors, a line moved by 0.03 eV on average and 0.16 at most with the holes twice as far apart, at the same coverage (21 holes, in PBEsol); by 0.03 eV on average and 0.10 at most with a thicker slab (9 holes, in PBEsol); by 0.01 eV on average and 0.08 at most with a finer k-mesh (15 holes, in PBEsol); by 0.03 eV on average and 0.13 at most with a cutoff of 600 eV and exact projectors (9 holes, in r²SCAN). Between our thin slabs of one compound, the distance of the substrate's own lines from each other varies by up to about 0.4 eV (0.7 in SrTiO₃). No shift of a surface species from a free molecule was checked against measurements, and such a one also has the error of the face's vacuum level. The lines are for this coverage, and include the field of the species in the other cells. In three PBEsol tests outside metals, a quarter of the coverage moved a line by 0.14 to 0.37 eV, or 14 to 27% of the species' change to the vacuum level. A line also depends on its structure: bonds 0.02 Å shorter moved one molecule's Hf 4f by 0.22 eV.", "substrate": {"about": "Its own lines are of a hole on one atom near the clean slab's middle, which is only 5 Å under its outermost atoms, moved by their initial-state shifts to the mean of that element's atoms there.", "binding_energy_eV": {"Al 2p3/2": {"r²SCAN": 81.18, "HSE06": 81.2, "PBEsol": 80.92}, "O 1s": {"r²SCAN": 537.72, "HSE06": 537.72, "PBEsol": 537.74}}, "standard_deviation_of_those_atoms'_levels_in_r²SCAN_eV": {"Al": 0.41, "O": 0.36}, "electronic_permittivity_in_the_slab's_middle_in_r²SCAN": 2.7, "change_of_the_vacuum_level_from_the_clean_face's_in_r²SCAN_eV": -0.86}, "lines": [{"line": "Ga 2p3/2", "atom": "Ga1", "which_is": "Ga in GaEt3, bonded to 3 C, and to O of the surface", "atoms_like_it_with_itself": 1, "bond_lengths_ang": {"C": [1.95, 1.97, 2.27], "surface O": [2.16]}, "height_over_the_clean_face's_outermost_heavy_atom_ang": 0.1, "binding_energy_eV": {"r²SCAN": 1123.86, "HSE06": 1123.94, "PBEsol": 1123.67}, "shifts": [{"from": "free GaEt3's Ga bonded to 3 C", "eV": {"r²SCAN": 1.1, "HSE06": 1.18, "PBEsol": 1.01}, "initial-state_part_in_r²SCAN_eV": 1.89, "final-state_part_in_r²SCAN_eV": -0.79}], "in_r²SCAN": {"bader_charge_without_and_with_the_hole_e": [1.29, 1.54], "species'_gain_of_bader_electrons_with_the_hole": 0.15, "correction_for_the_hole's_images_already_included_eV": 3.02}}, {"line": "C 1s", "atom": "C2", "which_is": "C in GaEt3, bonded to 2 H, C and Ga, and to Al of the surface", "atoms_like_it_with_itself": 1, "bond_lengths_ang": {"H": [1.1, 1.11], "C": [1.54], "Ga": [2.27], "surface Al": [2.07]}, "height_over_the_clean_face's_outermost_heavy_atom_ang": 0.6, "binding_energy_eV": {"r²SCAN": 290.62, "HSE06": 290.71, "PBEsol": 290.7}, "shifts": [{"from": "free GaEt3's C bonded to 2 H, C and Ga", "eV": {"r²SCAN": 1.14, "HSE06": 1.2, "PBEsol": 1.09}, "initial-state_part_in_r²SCAN_eV": 1.99, "final-state_part_in_r²SCAN_eV": -0.85}], "in_r²SCAN": {"bader_charge_without_and_with_the_hole_e": [-0.72, -1.35], "species'_gain_of_bader_electrons_with_the_hole": 0.15, "correction_for_the_hole's_images_already_included_eV": 3.04}}, {"line": "C 1s", "atom": "C3", "which_is": "C in GaEt3, bonded to 2 H, C and Ga", "atoms_like_it_with_itself": 2, "bond_lengths_ang": {"H": [1.09, 1.1], "C": [1.53], "Ga": [1.95]}, "height_over_the_clean_face's_outermost_heavy_atom_ang": 0.7, "binding_energy_eV": {"r²SCAN": 289.88, "HSE06": 289.93, "PBEsol": 289.96}, "shifts": [{"from": "free GaEt3's C bonded to 2 H, C and Ga", "eV": {"r²SCAN": 0.39, "HSE06": 0.41, "PBEsol": 0.35}, "initial-state_part_in_r²SCAN_eV": 1.24, "final-state_part_in_r²SCAN_eV": -0.85}], "in_r²SCAN": {"bader_charge_without_and_with_the_hole_e": [-0.43, -1.19], "species'_gain_of_bader_electrons_with_the_hole": 0.11, "range_of_the_like_atoms'_initial-state_shifts_from_this_one_eV": [0.0, 0.3], "correction_for_the_hole's_images_already_included_eV": 3.07}}, {"line": "C 1s", "atom": "C4", "which_is": "C in GaEt3, bonded to 3 H and C", "atoms_like_it_with_itself": 3, "bond_lengths_ang": {"H": [1.09, 1.09, 1.09], "C": [1.53]}, "height_over_the_clean_face's_outermost_heavy_atom_ang": 2.2, "binding_energy_eV": {"r²SCAN": 290.78, "HSE06": 290.8, "PBEsol": 290.76}, "shifts": [{"from": "free GaEt3's C bonded to 3 H and C", "eV": {"r²SCAN": 0.45, "HSE06": 0.47, "PBEsol": 0.42}, "initial-state_part_in_r²SCAN_eV": 1.19, "final-state_part_in_r²SCAN_eV": -0.74}], "in_r²SCAN": {"bader_charge_without_and_with_the_hole_e": [0.12, -1.09], "species'_gain_of_bader_electrons_with_the_hole": 0.1, "range_of_the_like_atoms'_initial-state_shifts_from_this_one_eV": [-0.05, 0.04], "correction_for_the_hole's_images_already_included_eV": 3.25}}, {"line": "O 1s", "atom": "O5", "which_is": "surface O bonded to 3 Al, and to Ga of the species", "atoms_like_it_with_itself": 1, "bond_lengths_ang": {"Al": [1.81, 1.82, 1.93], "species Ga": [2.16]}, "height_over_the_clean_face's_outermost_heavy_atom_ang": -2.0, "binding_energy_eV": {"r²SCAN": 538.48, "HSE06": 538.51, "PBEsol": 538.46}, "shifts": [{"from": "the substrate's own line", "eV": {"r²SCAN": 0.76, "HSE06": 0.79, "PBEsol": 0.72}, "initial-state_part_in_r²SCAN_eV": 0.94, "final-state_part_in_r²SCAN_eV": -0.18}], "in_r²SCAN": {"bader_charge_without_and_with_the_hole_e": [-1.64, -0.97], "correction_for_the_hole's_images_already_included_eV": 2.82}}, {"line": "Al 2p3/2", "atom": "Al6", "which_is": "surface Al bonded to F and 3 O, and to C of the species", "atoms_like_it_with_itself": 1, "bond_lengths_ang": {"F": [1.8], "O": [1.89, 1.93, 1.94], "species C": [2.07]}, "height_over_the_clean_face's_outermost_heavy_atom_ang": -1.4, "binding_energy_eV": {"r²SCAN": 81.68, "HSE06": 81.69, "PBEsol": 81.36}, "shifts": [{"from": "the substrate's own line", "eV": {"r²SCAN": 0.5, "HSE06": 0.49, "PBEsol": 0.44}, "initial-state_part_in_r²SCAN_eV": 0.64, "final-state_part_in_r²SCAN_eV": -0.14}], "in_r²SCAN": {"bader_charge_without_and_with_the_hole_e": [2.49, 2.78], "correction_for_the_hole's_images_already_included_eV": 2.85}}, {"line": "O 1s", "atom": "O7", "which_is": "surface O bonded to 3 Al", "atoms_like_it_with_itself": 1, "bond_lengths_ang": {"Al": [1.79, 1.85, 1.85]}, "height_over_the_clean_face's_outermost_heavy_atom_ang": -3.7, "binding_energy_eV": {"r²SCAN": 537.49, "HSE06": 537.49, "PBEsol": 537.52}, "shifts": [{"from": "the substrate's own line", "eV": {"r²SCAN": -0.23, "HSE06": -0.23, "PBEsol": -0.22}, "initial-state_part_in_r²SCAN_eV": -0.32, "final-state_part_in_r²SCAN_eV": 0.09}], "in_r²SCAN": {"bader_charge_without_and_with_the_hole_e": [-1.66, -0.95], "correction_for_the_hole's_images_already_included_eV": 2.68}}], "agreement_of_the_functionals": {"shifts_whose_sign_they_agree_on": 7, "shifts_whose_sign_they_disagree_on": 0, "their_mean_span": "0.08 eV, or 12% of the shifts' mean size"}, "clean_face's_top_atoms'_binding_energies_in_r²SCAN_eV": ["Al bonded to 2 F and 2 O, 1.0 Å deep: 81.18", "Al bonded to 2 F and 2 O, 2.4 Å deep: 81.94", "O bonded to 3 Al, 2.1 Å deep: 537.58", "O bonded to 3 Al, 2.3 Å deep: 538.76", "Al bonded to 2 F and 3 O, 1.5 Å deep: 81.08", "Al bonded to F and 4 O, 2.0 Å deep: 82.10", "Al bonded to 4 O and 2 F, 2.7 Å deep: 81.97", "Al bonded to 4 O, 2.9 Å deep: 80.53", "Al bonded to 4 O, 2.7 Å deep: 81.53"], "structure": {"about": "In Å, with z along the outward normal. The atoms with lines are numbered, and the rest of the species and the slab's nearest atoms follow.", "cell_ang": [[10.363, 0.0, 0.0], [-0.074, 10.699, 0.0], [0.0, 0.0, 24.0]], "atoms": ["Ga1 0.00 0.00 0.00", "C2 1.93 1.08 0.52", "C3 -0.10 -1.85 0.59", "C4 0.41 -2.01 2.03", "O5 0.60 0.05 -2.08", "Al6 2.15 1.07 -1.55", "O7 -7.16 1.37 -3.79", "H 0.22 -3.02 2.40", "H 1.49 -1.85 2.09", "H -0.07 -1.31 2.72", "H -1.16 -2.11 0.53", "H 0.43 -2.52 -0.08", "C 1.82 2.54 1.01", "H 0.80 2.91 0.95", "H 2.15 2.63 2.04", "H 2.43 3.21 0.41", "H 2.98 0.76 0.55", "H 1.56 0.42 1.32", "C -2.74 0.86 0.54", "C -1.31 1.39 0.48", "H -3.07 0.40 -0.39", "H -2.86 0.09 1.30", "H -3.45 1.66 0.79", "H -0.99 1.67 1.49", "H -1.22 2.30 -0.11", "Al -6.90 1.36 -5.57", "F 3.58 2.15 -1.39", "Al 1.23 -1.38 -3.00", "Al -0.30 1.42 -2.87", "Al -6.30 -0.25 -3.54", "Al -5.87 2.37 -2.93", "O 3.17 -0.49 -1.86", "O 1.07 2.45 -2.37", "F 2.83 5.33 -0.50", "O 1.41 -2.90 -2.17", "F 2.88 -2.75 -0.08", "O -1.98 1.97 -2.45", "O -5.72 0.01 -5.38", "O -4.91 0.85 -2.77", "O -2.26 -0.70 -2.59", "Al -3.19 0.65 -2.98", "O -6.95 3.96 -3.30", "O -5.10 2.88 -4.59", "F 5.40 -1.53 -0.43", "O -8.51 0.93 -6.13", "O 2.59 -1.31 -4.14", "F -1.16 -3.54 -2.19", "O -0.20 1.12 -4.59", "O -0.21 -2.04 -3.89"]}, "run_times": ["the ground state of a slab in VASP, in PBEsol and then r²SCAN and then HSE06, with its answer to a field (125 atoms): 803 s on 16 vCPUs (AMD EPYC).", "a core hole of a slab in VASP, in PBEsol and then r²SCAN and then HSE06, 7 runs (125 atoms): 374 to 646 s each on 16 vCPUs (AMD EPYC, Intel Xeon)."]}